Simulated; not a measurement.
{"what": "Modifying a surface, as before an etch: added HBr, on a rearranged form of bare anatase TiO₂(001)", "coverage": "1 HBr molecule in the cell, which is 0.8 per nm², or 1/9 for each (1×1) cell of the unreconstructed face", "series": "The coverage changes, through 1, 2, 4, 7, 9 and 14 in the cell.", "method": "Plane-wave PAW DFT in our DFT code, with a smooth cutoff centred on 570 eV, a Γ-centred 2×2 mesh, a dipole correction, and Gaussian smearing of 0.02 eV, extrapolated to zero. Slabs and gases were relaxed in r²SCAN+rVV10. RPBE, rev-vdW-DF2 and HSE06 are single points on the r²SCAN+rVV10 structures and lattice, and of those only rev-vdW-DF2 has dispersion. The cell keeps the untreated lattice, so a modified layer can be strained. Energies have no zero-point, thermal or spin–orbit terms, and none is a barrier. Each slab's energy had a search for lower electronic states, spin-polarised ones included (a lighter one in HSE06). Each gas is the lowest of a few shapes, in each functional's own lowest spin, which needn't be the measured ground state.", "starting_surface": "Ti₃₆O₇₂, over 128.3 Å². The slab was cut from the bulk crystal, with 4 trilayers, of which the lowest 2 are held. Its back is bare and relaxed. This slab is the plain cut, which leaves out any reconstruction of the real clean face. An adsorbate can open its strained Ti–O–Ti bridges. All that, and any count in its name, describes the surface as it was first made. A further search with nothing added, on learned potentials and then in DFT, found a rearranged form, which is the start here. Its energy against the first, in eV a cell, is -0.79 in r²SCAN+rVV10, -2.06 in RPBE and -0.95 in rev-vdW-DF2. Back bonds broken: 8 Ti–O. New ones: 3 Ti–O. Atoms other than H, N, O, S and halogens that lie over 1.2 Å from the first places that they best match: 2 Ti (up to 2.6 Å). Its top, from which heights count, lies 1.7 Å above the first form's. A real surface needn't have this form.", "search": "Basin hopping with short anneals, on the learned potentials PET-MAD-XS and PET-MAD-S (1.6), which have no spin, tried 4,123 structures, with the added atoms on the surface, in its bonds and beneath it. The lowest from a search that began on the surface as it was first made was a start and a candidate too. The lowest structures with other added elements were also tried here, first on a learned potential. The surface's own atoms could move, but none was added or lost. A structure didn't count if a molecule had come off (but for a hydride that hydrogen bonds hold), if two like added atoms had bonded, if one lay among the held atoms, or if it stood over 6 Å above the starting top. DFT calculated 8 of them and relaxed 4, with PET-MAD-S choosing the optimiser's steps. The lowest in this cell needn't be the real surface's form, nor one that it can reach.", "known_errors": "This surface's values haven't been checked against measurements. On elemental metals, r²SCAN+rVV10 overbound 14 measured adatoms by a mean 12% of their bonds (0.41 eV), and RPBE erred by 5%. Against nine measured enthalpies of reactions among main-group gases, the bare electronic energies were off by a mean 2% (0.16 eV) in r²SCAN+rVV10, 8% in RPBE, 5% in rev-vdW-DF2 and 2% in HSE06. Against four of tungsten's fluorides, which also lack spin–orbit coupling, r²SCAN+rVV10 overbound by a mean 7% (0.9 eV). Removal energies haven't been checked against measurements, and aren't etch rates. They can jump by several eV between coverages, with how well the hole heals. Of about 1,600 whose remaining atoms another calculation also reached, a fifth were over 10% lower with the rest in its lowest known form. RPBE's removal energies can be far below the others'. In one test each on Si, TiN and HfO₂, relaxing the slabs in RPBE at its own volume raised them by 1, 5 and 19% (up to 0.65 eV), which closed under a fifth of that difference. A second search, twice as hard and from another seed, ended over 0.05 eV a cell above or below the first in 3 of 78 plain overlayers, and in 33 of 76 rebuilt layers. Those 33 differed by a median 3% of the mean reaction energy (0.04 eV), and four by over 10%. On the same structures and one k-point, VASP differed from our DFT code by a mean 0.7% in both 173 reaction energies (0.01 eV) and 100 removal energies (0.03 eV). Lower structures can still have been missed. A rebuilt layer's shift of levels depends on the structure that its search ended in, which all the methods share. In 76 such layers a second search moved it by a mean 22% (0.24 eV) in r²SCAN+rVV10, and by up to 2 eV, with a change of sign. It moved 78 plain overlayers' shifts by a mean 4%, and seven of those by 0.05 to 0.5 eV.", "lowest_structure_in_r²SCAN+rVV10": "Back bonds broken in the cell: 1. Added atoms that lie beneath a neighbour, other than H on N, O or a halogen: 0. Still whole: 0 of the 1 HBr.", "reaction_energies_eV (negative is downhill)": [{"reaction": "HBr(g) → HBr(surface, split or whole)", "mean_from_the_starting_surface": {"r²SCAN+rVV10": -2.71, "RPBE": -2.02, "rev-vdW-DF2": -2.4, "HSE06": -2.69}, "methods_on_its_sign": "they agree"}], "the_modified_layer": {"about": "All in r²SCAN+rVV10, as means over each group. For the surface's own atoms, two numbers are the values before and after the modification. Bonds are judged by distance. A back bond joins two of the starting surface's atoms, other than H and terminal groups, and counts as broken once it's 25% longer or another atom has gone into it. ICOHP (more negative for a stronger covalent bond, and not a bond energy) and the bond order ICOBI come from our DFT code's own, still provisional projection, and compare only between bonds of the same elements. Bader's charges are left out where their basins are in doubt. Löwdin's depend on the projection, and show only trends.", "added_atoms": [{"atoms": "1 Br, bonded to 1 Ti", "height_over_those_Å": 2.28, "Bader_charge_e": -0.58, "Löwdin_charge_e": -0.33, "Br–Ti": {"length_Å": 2.421, "ICOHP_eV": -3.79, "ICOBI": 0.82}}, {"atoms": "1 H, bonded to 1 O", "height_over_those_Å": 0.42, "Bader_charge_e": 0.62, "Löwdin_charge_e": 0.38, "H–O": {"length_Å": 0.977, "ICOHP_eV": -9.23, "ICOBI": 0.71}}], "lowest_and_highest_added_atom_over_the_starting_top_Å": [-0.17, 0.47], "mean_distance_to_the_nearest_like_added_atom_Å": {"H": 11.33, "Br": 11.33}, "the_surface's_atoms": [{"atoms": "1 O, bonded to 1 H of the added atoms", "rise_Å": 0.9, "Bader_charge_e": [-1.11, -1.14], "change_of_Löwdin_charge_e": 0.08, "back_bonds_an_atom": {"before": 2.0, "kept": 1.0, "broken": 1.0}, "kept_back_bonds": {"to": "Ti", "length_Å": [1.745, 1.749], "ICOHP_eV": [-7.92, -7.24], "ICOBI": [1.517, 1.239]}}, {"atoms": "1 Ti, bonded to 1 Br of the added atoms", "rise_Å": 0.05, "Bader_charge_e": [2.25, 2.2], "change_of_Löwdin_charge_e": -0.11, "back_bonds_an_atom": {"before": 4.0, "kept": 3.0, "broken": 1.0}, "kept_back_bonds": {"to": "O", "length_Å": [1.777, 1.785], "ICOHP_eV": [-6.7, -6.48], "ICOBI": [1.151, 1.051]}}], "broken_back_bonds_in_the_cell": 1}, "levels_eV": {"about": "The edges are the highest filled and lowest empty levels on the mesh, from the vacuum over the top face. The whole slab's are often states of its untreated back, so the upper half's take only levels with a third or more of their weight above about the starting slab's middle, and can jump by 1 eV or more as a level crosses that share. They are a thin slab's, which may be surface states, and aren't the bulk's ionisation energy or electron affinity.", "edges": {"r²SCAN+rVV10": {"before": {"whole_slab": [-7.1, -4.71], "upper_half": [-7.31, -4.43]}, "after": {"whole_slab": [-7.59, -5.2], "upper_half": [-7.87, -4.87]}}, "HSE06": {"before": {"whole_slab": [-7.83, -4.29], "upper_half": [-8.03, -4.0]}, "after": {"whole_slab": [-8.34, -4.81], "upper_half": [-8.41, -4.81]}}}, "rise_of_the_vacuum_level_over_the_held_atoms'_potential": {"r²SCAN+rVV10": 0.49, "RPBE": 0.47, "rev-vdW-DF2": 0.43, "HSE06": 0.51}}, "other_structures": {"others_that_r²SCAN+rVV10_relaxed_to_within_0.01_to_0.2_eV_a_cell": 1, "some_with_other_sites_or_bonds (which needn't be the next lowest)": [{"r²SCAN+rVV10_energy_above_this_one_eV_a_cell": 0.72, "added_atoms": "1 Br bonded to 1 Ti; 1 H bonded to 1 O. Broken bonds of the surface's own: 0."}]}, "structure": {"about": "Relaxed in r²SCAN+rVV10, in Cartesian Å, and without its 80 deepest atoms.", "cell": [[11.325, 0.0, 0.0], [0.0, 11.325, 0.0], [0.0, 0.0, 28.0]], "added": ["Br 3.76 5.94 12.32", "H 3.77 7.96 11.67"], "others": ["O 9.44 5.62 11.84", "O 3.77 8.85 11.26", "Ti 9.44 4.22 10.67", "Ti 9.43 7.02 10.66", "O 7.95 3.17 10.63", "O 10.92 3.17 10.63", "O 7.95 8.07 10.61", "O 10.92 8.07 10.61", "O 3.77 3.38 10.40", "O 0.05 11.30 10.29", "O 7.49 11.30 10.29", "O 3.77 0.13 10.28", "Ti 3.77 5.13 10.04", "Ti 3.77 9.74 9.75", "Ti 7.54 9.59 9.63", "Ti 0.00 9.59 9.63", "Ti 7.56 1.66 9.62", "Ti 11.31 1.66 9.62", "Ti 3.77 1.78 9.55", "O 9.43 5.61 9.38", "O 5.66 9.43 9.27", "O 1.89 9.43 9.27", "O 5.69 1.85 9.23", "O 1.85 1.85 9.23", "O 9.43 9.71 9.16", "O 9.43 1.56 9.15", "O 2.39 5.56 8.99", "O 5.14 5.57 8.99"]}, "run_times": ["r²SCAN+rVV10 relaxation of the starting surface in our DFT code, with other functionals' single points, 2 runs (108 atoms): 575 to 1,186 s each on 16 vCPUs (AMD EPYC, AMD EPYC 9755).", "r²SCAN+rVV10 relaxations of a gas in our DFT code, with other functionals' single points (2 atoms): 320 s on 8 vCPUs (AMD EPYC).", "relaxations with the treatment undone, on the learned potential PET-MAD-S (1.6): 53 s on 16 vCPUs (AMD EPYC 9755).", "HSE06 single points in our DFT code, from r²SCAN+rVV10's states, 2 runs (108 to 110 atoms): 47 to 61 s each on one H100.", "basin hopping on the learned potentials PET-MAD-XS and PET-MAD-S (1.6), 2 runs (110 atoms): 907 to 1,144 s each on 16 vCPUs (AMD EPYC, Intel Xeon).", "r²SCAN+rVV10 relaxations of a coverage's candidates in our DFT code, with other functionals' single points (110 atoms): 2,702 s on 16 vCPUs (Intel Xeon 6975P-C).", "relaxations with a learned potential, and not DFT, 2 runs (110 atoms): 1 s each on one shared H100.", "a look for atoms to remove, on the learned potential PET-MAD-S (1.6): 1 s on 16 vCPUs (AMD EPYC 9755)."]}